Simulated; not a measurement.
{"formula": "SrTiV2O8", "space_group": "C2/m", "property": "electric field gradients and quadrupole couplings", "method": {"name": "r²SCAN", "program": "dft", "known_error": "In our tests on 74 crystals, 83 quadrupole couplings of various elements lay typically 10% from the measured ones, and within 25% four times in five, though small ones can be far off."}, "notes": ["The gradients are for atoms at rest. Vzz is the tensor's principal value of largest size. A coupling is the size of eQVzz/h, for the isotope's tabulated quadrupole moment Q (Stone, IAEA, INDC(NDS)-0833, 2021). A site's number counts its element's sites in the structure's order.", "The remaining notes are on the crystal's structure and ground state.", "In our tests on thirteen oxides of pentavalent V, the gap in r²SCAN was from 13% narrower than the measured one to 30% wider, and more often wider."], "caution": "The crystal's structure or ground state is in some doubt; see the notes after the results.", "structure": {"cell": {"a": 8.569, "b": 5.608, "c": 7.175, "beta": 91.98}, "sites": [["Sr", "2a", 0, 0, 0], ["Ti", "2c", 0, 0, 0.5], ["V", "4i", 0.367, 0, 0.7182], ["O", "4i", 0.2213, 0, 0.5523], ["O", "4i", 0.2962, 0, 0.9287], ["O", "8j", 0.022, 0.2403, 0.3037]], "relaxed_in": "r²SCAN", "starting_structure": "a calculated one, made by putting other elements into a structure from the Materials Project or the Crystallography Open Database and relaxing it with the learned potential PET-OMat"}, "values": {"sites": {"Sr": {"Vzz_1e21_V_per_m2": -7.91, "asymmetry": 0.61, "isotope": "87Sr", "quadrupole_coupling_size_MHz": 58.4, "highest_NQR_line_MHz": 9.43}, "Ti": {"Vzz_1e21_V_per_m2": -2.18, "asymmetry": 0.3, "isotope": "49Ti", "quadrupole_coupling_size_MHz": 13.0, "highest_NQR_line_MHz": 2.76}, "V": {"Vzz_1e21_V_per_m2": 1.25, "asymmetry": 0.24, "Vzz_axis": "along a", "isotope": "51V", "quadrupole_coupling_size_MHz": 1.57, "highest_NQR_line_MHz": 0.335}, "O1": {"Vzz_1e21_V_per_m2": 2.55, "asymmetry": 0.47, "isotope": "17O", "quadrupole_coupling_size_MHz": 1.58, "highest_NQR_line_MHz": 0.456}, "O2": {"Vzz_1e21_V_per_m2": 0.34, "asymmetry": 0.73, "isotope": "17O", "quadrupole_coupling_size_MHz": 0.213, "highest_NQR_line_MHz": 0.059}, "O3": {"Vzz_1e21_V_per_m2": 3.14, "asymmetry": 0.19, "isotope": "17O", "quadrupole_coupling_size_MHz": 1.95, "highest_NQR_line_MHz": 0.58}}}, "ground_state": {"method": "r²SCAN", "program": "dft", "energy_above_hull_meV_per_atom": 5, "magnetic_order": "none"}, "notes_on_the_results": {"notes": ["By Löwdin's projections, V's d orbitals hold 3.26 electrons, and dxy + dx²−y² − (dxz + dyz)/2 − dz² is +0.03, with z along the axis of Vzz. These counts move charge from anions to cations, so they compare only between sites with like neighbours, and to about 0.03 electron. A positive imbalance makes Vzz more positive, but uneven p orbitals, which aren't counted, often outweigh it.", "The remaining notes are on the crystal's structure and ground state.", "The crystal lies 5 meV per atom above another structure of this formula, one built by analogy with a form of SrTiP₂O₈, in space group C2/c."]}, "run_times": {"this_property": ["r²SCAN single point with electric field gradients (12 atoms, 240 k-points): 19 s on 4 vCPUs (AMD EPYC).", "r²SCAN single point (12 atoms, 240 k-points): 20 s on 4 vCPUs (AMD EPYC).", "Together these used 2.6 vCPU-minutes."]}}